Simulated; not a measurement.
{"formula": "NaAgRuBr6", "space_group": "P-31c", "property": "Bader charges", "method": {"name": "r²SCAN+rVV10, with Bader's analysis of the density", "program": "our DFT code", "known_error": "In our tests on over 100 crystals, our DFT code's and VASP's mean charges of an element differed by 0.01 e in the median, and by about 0.3 e at most, in perchlorates, where our DFT code's match a calculation with all the electrons."}, "notes": ["A Bader charge is not an oxidation state: in a salt it's usually smaller, and in an alloy it also counts how the atoms share the space.", "Our own script averages the atoms' charges, and gives any maximum of the density on a bond between two like atoms of a non-metal or metalloid to those atoms.", "The remaining notes are on the crystal's structure and ground state.", "Without a U, the gap in r²SCAN+rVV10 of a compound with moments on an open d shell can be several times too narrow.", "r²SCAN+rVV10 can choose the wrong magnetic order, or give one to a crystal that really has none."], "caution": "The crystal's structure or ground state is in some doubt; see the notes after the results.", "values": {"mean_charges_e": {"Na": 0.86, "Ag": 0.59, "Ru": 1.08, "Br": -0.42}, "mean_basin_volumes_Å3": {"Na": 8.9, "Ag": 19.9, "Ru": 14.3, "Br": 32.8}}, "structure": {"cell": {"a": 6.848, "c": 11.809}, "sites": [["Na", "2c", "1/3", "2/3", 0.25], ["Ag", "2b", 0, 0, 0], ["Ru", "2d", "2/3", "1/3", 0.25], ["Br", "12i", 0.0385, 0.3687, 0.6261]], "relaxed_in": "r²SCAN+rVV10", "starting_structure": "a calculated one from the Alexandria database"}, "ground_state": {"method": "r²SCAN+rVV10", "program": "our DFT code", "energy_above_hull_meV_per_atom": 31, "magnetic_order": "antiferromagnetic"}, "notes_on_the_results": {"notes": ["The remaining notes are on the crystal's structure and ground state.", "A distortion to a lower symmetry shifts atoms by up to 0.02 Å, which is averaged out in the structure that is given.", "The ground state leaves out spin–orbit coupling, which is strong on Ru, and can change or remove the moments, and with them the order and any gap."]}, "run_times": {"this_property": ["Our DFT code, r²SCAN+rVV10 single point with Bader charges (36 atoms, 48 k-points, spin-polarised): 2.2 min on 16 vCPUs (Intel Xeon)."]}}